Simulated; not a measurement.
{"subject": "Diffusion of one Co adatom on Cu(100) under 1.5% of biaxial compression", "series": ["Adatoms on Cu(100) under 1.5% of biaxial compression, in which the adatom changes", "Co adatoms on Cu(100), under strain, in which the biaxial strain changes"], "substrate": "The cell has Cu₈₀ and one adatom, in 9.92 × 9.92 Å at 90°, and is 22.6 Å high. It was cut from the fcc crystal (a = 3.561 Å in r²SCAN+rVV10), with close-packed rows along x, and its lowest 32 atoms are held. The clean slab was relaxed in each semilocal method, also from one random shake, which found nothing lower by over 0.02 eV. No other reconstruction was tried, whatever the real face does.", "method": {"r²SCAN+rVV10": "Plane-wave PAW in the DFT code, with a cutoff of 510 eV (the middle of a smooth one), 3 × 3 k-points centred on Γ, Gaussian smearing of 0.15 eV extrapolated to zero, and a dipole correction. Spin is collinear, with a free moment. Each site and saddle is converged to 0.03 eV/Å on DFT's own forces, and each saddle's DFT curvature along its path is negative or nearly zero, unless a doubt says otherwise. Forces had an SCF tolerance of 1e-6 eV an atom, which is looser than the default. Each energy had the default, and the program's search for lower electronic states.", "PBEsol": "Converged in the same way at its own lattice constant (+0.1%), with a cutoff of 420 eV. Its points began at r²SCAN+rVV10's, and it had no search of its own for other sites or paths.", "RPBE": "Converged in the same way at its own lattice constant (+3.2%), with a cutoff of 420 eV. Its points began at r²SCAN+rVV10's, and it had no search of its own for other sites or paths.", "search": "The learned potential PET-OMat-S v1.0.0, corrected to this case's 14 r²SCAN+rVV10 points, proposed the structures. From 3 unlike places it found 1 site and traced 1 path between sites, and 2 exchanges with one surface atom, of which DFT followed the lowest if it came within about 0.6 eV of the hops. Every energy here is DFT's, but which sites a saddle joins, and the stability of each point in other directions, rest on that corrected potential.", "left_out": "The energies have no zero-point or thermal part, and no spin–orbit coupling. The cell is neutral, and the surface has no defects but those named."}, "known_errors": ["No measurement on a strained, capped, alloyed or partly covered metal was compared. Against 87 measured barriers on flat faces, mostly of metals, r²SCAN+rVV10's median error is 26% (0.08 eV), more often too high than too low, which misses our mark of 20%. Between cases that share an adatom or a substrate and differ by over 0.1 eV, it has the right order in 169 of 186 pairs, with a mean error of 47% of the mean difference. The measurements have errors too, and those of different laboratories sometimes differ severalfold. On the 67 that all three have, the median errors are 25% in r²SCAN+rVV10, 26% in PBEsol and 19% in RPBE.", "Against 26 measured adsorption energies of metal atoms, nearly all on metals, r²SCAN+rVV10's median error is 26% (0.53 eV; always guessing the measured median gives 15%), and it binds too strongly in 21. That misses our mark of 10%.", "A harder search from other starts, begun on another potential, was made for 24 random cases of this sort. It changed none of 31 barriers by over 0.03 eV, and 2 more had a value in only one of the searches. Rearranged structures are only met by chance, and it met one over 0.1 eV below the usual search's lowest in 1 of those cases. In one its lowest site was 1.6 eV (20%) higher.", "In 15 random cases on flat metals, two more layers with a finer k-mesh and more vacuum changed barriers by a mean of 0.01 eV (2% of their mean size) and at most 0.03 eV, and adsorption energies by a mean of 0.04 eV (1% or less of their mean size) and at most 0.14 eV. In 1 case the larger cell gave no barrier. In one more the two cells' lowest sites were unlike structures, 2.8 eV apart.", "In 11 random cases on flat metals, a wider cell changed barriers by a mean of 0.01 eV (3% of their mean size) and at most 0.07 eV, and adsorption energies by a mean of 0.04 eV (1% of their mean size) and at most 0.11 eV. In one more the two cells' lowest sites were unlike structures, 1.1 eV apart."], "meanings": "An adsorption energy is from the clean slab and the free atom, and is negative where the atom binds. A barrier for hopping is the highest saddle on the lowest route that was found from the adatom's lowest site to a copy of it, less that site's energy. A structure counts as rearranged, and not as a site, if an atom of the slab has left its place, or if the adatom lies over 2 Å below where it would touch the slab from above (by covalent radii). In an exchange the adatom takes a surface atom's place, and that atom becomes the adatom. Its barrier also counts from the lowest site.", "energies_eV": {"barrier for hopping, in the easiest direction": {"r²SCAN+rVV10": 0.585, "PBEsol": 0.721, "RPBE": 0.537}, "barrier for exchange with a surface atom": {"r²SCAN+rVV10": 1.077, "PBEsol": 1.005, "RPBE": 0.846}, "adsorption energy": {"r²SCAN+rVV10": -3.41, "PBEsol": -3.692, "RPBE": -2.598}}, "agreement_between_methods": ["The barrier for hopping spans 0.184 eV among these 3 methods, or 30% of their mean size.", "The adsorption energy spans 1.094 eV among these 3 methods, or 34% of their mean size.", "Of the easiest hop and exchange, the easiest hop is lower in r²SCAN+rVV10, PBEsol and RPBE.", "They agree on the sign of each energy that more than one of them gives."], "rates_per_second": {"about": "At 25, 100, 250 and 400 °C, for crossing one copy of that saddle from the site that its barrier counts from, by transition-state theory with no tunnelling or recrossing. Every method takes r²SCAN+rVV10's prefactors, which treat the adatom alone, on a held slab, as a quantum harmonic oscillator. The prefactors haven't been checked against measurements, and an error of 0.1 eV in a barrier changes a rate 49-fold at 25 °C and 5.6-fold at 400 °C.", "hopping, in the easiest direction": {"prefactor": "3.7e12, 3.7e12, 3.7e12, 3.7e12 (from vibrations of 3.9, 3.9 and 5.4 THz at the site, and 3.8 and 5.9 THz across the saddle)", "r²SCAN+rVV10": "4.8e2, 4.7e4, 8.6e6, 1.5e8", "PBEsol": "2.4e0, 6.8e2, 4.2e5, 1.5e7", "RPBE": "3.1e3, 2.1e5, 2.5e7, 3.5e8", "fastest_over_slowest": "1.3e3, 3.1e2, 59, 24"}, "exchange with a surface atom": {"prefactor": "3.7e12, 3.7e12, 3.7e12, 3.7e12 (assumed to be that for hopping in the easiest direction, so these rates may be tenfold off or more)", "r²SCAN+rVV10": "2.3e-6, 1.1e-2, 1.6e2, 3.2e4", "PBEsol": "3.8e-5, 9.9e-2, 7.7e2, 1.1e5", "RPBE": "1.9e-2, 1.4e1, 2.6e4, 1.7e6", "fastest_over_slowest": "8.0e3, 1.3e3, 1.7e2, 54"}}, "routes_in_r²SCAN+rVV10": {"barrier for hopping, in the easiest direction": "Routes of this height span the whole plane. On the corrected potential one of them has 1 move, of 2.5 Å, and advances by (0.0, 2.5) Å.", "barrier for exchange with a surface atom": "On the corrected potential the Cu atom that is pushed out ends 3.5 Å from where the adatom was."}, "sites_and_saddles_in_r²SCAN+rVV10": {"lowest site": {"place": "a fourfold hollow", "nearest_neighbours_A": "3 Cu at 2.40, 1 Cu at 2.41", "height_over_the_clean_slab's_outermost_atom_A": 1.64, "most_displaced_atom_of_the_slab": "Cu, by 0.04 Å", "adatom's_Bader_charge_e": 0.15, "adatom's_Hirshfeld_moment_muB": 2.13, "cell's_moment_muB": 2.03, "change_in_the_work_function_eV": -0.24, "atoms_around_the_adatom_A": "Co 0.00 0.00 0.00; Cu 1.26 1.26 -1.61; Cu 1.26 -1.26 -1.61; Cu -1.26 1.26 -1.61; Cu -1.26 -1.26 -1.61; Cu 0.00 0.00 -3.42"}, "saddle of the hop": {"energy_over_the_lowest_site_eV": 0.585, "place": "a bridge", "nearest_neighbours_A": "2 Cu at 2.30", "height_over_the_clean_slab's_outermost_atom_A": 1.84, "most_displaced_atom_of_the_slab": "Cu, by 0.09 Å", "adatom's_Bader_charge_e": 0.17, "adatom's_Hirshfeld_moment_muB": 2.18, "cell's_moment_muB": 2.17, "change_in_the_work_function_eV": -0.35, "adatom's_rough_share_of_the_motion_along_the_path": 0.94, "atoms_around_the_adatom_A": "Co 0.00 0.00 0.00; Cu -1.29 0.00 -1.91; Cu 1.29 0.00 -1.91; Cu -1.23 -2.44 -1.78; Cu -1.23 2.44 -1.78; Cu 1.23 -2.44 -1.78; Cu 1.23 2.44 -1.78; Cu 0.00 -1.25 -3.64; Cu 0.00 1.25 -3.64; Cu -3.73 0.00 -1.85; Cu 3.73 0.00 -1.85"}, "saddle of the exchange": {"energy_over_the_lowest_site_eV": 1.077, "nearest_neighbours_A": "2 Cu at 2.31, 1 Cu at 2.34, 1 Cu at 2.54", "height_over_the_clean_slab's_outermost_atom_A": 1.16, "most_displaced_atom_of_the_slab": "Cu, by 1.62 Å, with its neighbours 2 Cu at 2.28, 1 Co at 2.34, 1 Cu at 2.47 Å", "adatom's_Bader_charge_e": 0.18, "adatom's_Hirshfeld_moment_muB": 2.09, "cell's_moment_muB": 2.15, "change_in_the_work_function_eV": -0.04, "adatom's_rough_share_of_the_motion_along_the_path": 0.43, "atoms_around_the_adatom_A": "Co 0.00 0.00 0.00; Cu -0.92 1.76 -1.19; Cu 1.76 -0.92 -1.19; Cu -1.65 -1.65 -0.06; Cu 1.61 1.61 -1.12; Cu 0.36 0.36 -2.85; Cu 0.47 -2.09 -2.93; Cu -2.09 0.46 -2.93; Cu -3.39 -0.68 -1.18; Cu -0.68 -3.39 -1.18; Cu 1.75 -3.35 -1.17; Cu -3.35 1.75 -1.17; Cu -1.99 -1.99 -2.84; Cu 0.42 2.87 -2.94; Cu 2.87 0.42 -2.94"}, "end of the exchange": {"nearest_neighbours_A": "1 Cu at 2.41, 2 Cu at 2.47, 1 Cu at 2.51, 2 Cu at 2.52, 2 Cu at 2.53, 1 Cu at 2.58", "height_over_the_clean_slab's_outermost_atom_A": 0.07, "most_displaced_atom_of_the_slab": "Cu, by 2.42 Å, with its neighbours 1 Cu at 2.38, 2 Cu at 2.39, 1 Co at 2.41 Å", "place": "in the place of the atom that it pushed out", "adatom's_Bader_charge_e": 0.19, "adatom's_Hirshfeld_moment_muB": 1.92, "cell's_moment_muB": 1.98, "change_in_the_work_function_eV": -0.18, "atoms_around_the_adatom_A": "Co 0.00 0.00 0.00; Cu -1.29 -1.30 1.56; Cu 2.47 -0.02 -0.06; Cu -0.02 2.47 -0.06; Cu 1.21 1.21 -1.84; Cu -2.52 -0.02 -0.03; Cu -0.02 -2.52 -0.04; Cu -1.26 1.20 -1.84; Cu 1.20 -1.26 -1.83; Cu -1.27 -1.27 -1.85; Cu 2.45 2.45 -0.07; Cu -2.50 2.44 -0.06; Cu 2.45 -2.50 -0.06; Cu -2.53 -2.54 -0.05; Cu -0.03 -0.03 -3.66"}}, "clean_surface": {"work_function_eV": {"r²SCAN+rVV10": 4.64, "PBEsol": 4.67, "RPBE": 4.32}, "top_layer's_d_band_centre_from_the_Fermi_level_eV": {"r²SCAN+rVV10": {"Cu": -2.54}}}, "free_atom": {"moment_muB": {"r²SCAN+rVV10": 3.0, "PBEsol": 3.0, "RPBE": 3.0}}, "run_times": ["r²SCAN+rVV10 relaxation of a bulk metal in the DFT code (1 atoms): 8 s on 8 vCPUs (AMD EPYC).", "r²SCAN+rVV10 relaxation of a clean slab (80 atoms): 369 s on 16 vCPUs (AMD EPYC).", "search for sites and paths on the learned potential PET-OMat-S v1.0.0 (81 atoms): 99 s on 8 vCPUs (AMD EPYC).", "r²SCAN+rVV10 single points that steer the search in the DFT code, 3 runs (81 atoms): 336 to 749 s each on 16 vCPUs (AMD EPYC, Intel Xeon Platinum 8375C).", "search for sites and paths on the learned potential PET-OMat-S v1.0.0, corrected to the DFT points so far, 2 runs (81 atoms): 146 to 153 s each on 8 vCPUs (AMD EPYC, Intel Xeon).", "r²SCAN+rVV10 points that settle a minimum, and its search for lower states, in the DFT code, 2 runs (81 atoms): 452 to 1,283 s each on 16 vCPUs (AMD EPYC, AMD EPYC 9755).", "r²SCAN+rVV10 points that settle a saddle, and its search for lower states, in the DFT code, 2 runs (81 atoms): 860 to 1,556 s each on 16 vCPUs (AMD EPYC, Intel Xeon).", "r²SCAN+rVV10 single point of a clean slab, with the search for lower states, in the DFT code (80 atoms): 1,040 s on 16 vCPUs (Intel Xeon).", "r²SCAN+rVV10 states of a free atom in the DFT code (1 atoms): 152 s on 8 vCPUs (AMD EPYC).", "r²SCAN+rVV10 single points for the adatom's vibrations in the DFT code, 2 runs (81 atoms): 1,135 to 1,321 s each on 16 vCPUs (AMD EPYC, Intel Xeon 6975P-C).", "PBEsol relaxation of a bulk metal in the DFT code (1 atoms): 7 s on 8 vCPUs (AMD EPYC).", "PBEsol relaxation of a clean slab, 2 runs (80 atoms): 28 to 242 s each on 16 vCPUs (AMD EPYC).", "PBEsol single point of a clean slab, with the search for lower states, in the DFT code (80 atoms): 342 s on 16 vCPUs (AMD EPYC).", "PBEsol states of a free atom in the DFT code (1 atoms): 26 s on 8 vCPUs (AMD EPYC).", "PBEsol points that settle a minimum, and its search for lower states, in the DFT code (81 atoms): 512 s on 16 vCPUs (AMD EPYC 9755).", "PBEsol points that settle a saddle, and its search for lower states, in the DFT code, 2 runs (81 atoms): 618 to 835 s each on 16 vCPUs (Intel Xeon 6975P-C).", "RPBE relaxation of a bulk metal in the DFT code (1 atoms): 6 s on 8 vCPUs (AMD EPYC).", "RPBE relaxation of a clean slab, 2 runs (80 atoms): 22 to 337 s each on 16 vCPUs (AMD EPYC).", "RPBE single point of a clean slab, with the search for lower states, in the DFT code (80 atoms): 310 s on 16 vCPUs (AMD EPYC).", "RPBE states of a free atom in the DFT code (1 atoms): 30 s on 8 vCPUs (AMD EPYC).", "RPBE points that settle a minimum, and its search for lower states, in the DFT code (81 atoms): 669 s on 16 vCPUs (Intel Xeon 6975P-C).", "RPBE points that settle a saddle, and its search for lower states, in the DFT code, 2 runs (81 atoms): 1,084 to 2,010 s each on 16 vCPUs (AMD EPYC 9755, Intel Xeon)."]}